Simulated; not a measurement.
{"material": "R-3m PdCoO₂(0001) on P-62m Pd₂Ge(11-21)", "family": "joints between two conductors", "design": {"substrate": "Pd2Ge", "film": "PdCoO2", "fit": 1}, "method": "One abrupt interface between two stoichiometric slabs in vacuum, at 0 K, with the film strained to the substrate. Indices are on the axes of each space group's standard setting. Each crystal was relaxed beforehand in r²SCAN+rVV10 in VASP. The learned potential PET-MAD ranked its faces and endings, and with D3 chose the arrangement, and but for magnetic metals and some other magnets set the film's thinning and inner displacements and each slab's far face, which DFT holds as they are. r²SCAN+rVV10 in our DFT code (PAW, 480 eV, dipole correction) relaxed up to 6 Å on each side of the interface, and the same atoms of each slab alone, for up to three pairs of endings. The values are those of the pair with the highest work of separation less the cost of its two cuts, which is the potential's less what the bare slabs gain in DFT.", "check_against_measurements": {"summary": "The works were compared with published values for 30 pairs. The 6 pairs of solid elements, whose values rest on estimated surface energies, were 0.27 J/m² off (root mean square), but the 24 of a metal on a carbide, nitride or boride, mostly measured as liquid drops and then raised by 28% (the median by which the solid metals' calculated surface energies exceed their liquids' measured surface tensions), were 1.3 J/m² too high on average, and their differences hardly beat predicting none (1.15 against 1.26 J/m²). The work functions of 41 faces, nearly all of elements, were 0.31 eV off, and 0.11 eV too low on average. Works between other compounds, and the distance, are unchecked. About a fifth of the library was added after this comparison: most of its magnets, ordered alloys and semimetals, every crystal of over 24 atoms, and those with Pr, Nd or a noble gas.", "properties": {"work of separation": {"bar": "missed, with an error in a change of 1.18 J/m², against a bar of 0.45 and 1.44 for predicting no change", "least_change_taken_as_resolved": "1.45 J/m²"}, "contact potential": {"bar": "missed, with an error in a change of 0.41 eV, against a bar of 0.30 and 0.82 for predicting no change", "least_change_taken_as_resolved": "0.45 eV"}}}, "warnings": ["Nothing tests how far the two crystals would react in time, or whether this interface could be grown. Other faces, endings or oxygen contents can give very different values."], "substrate": {"formula": "Pd2Ge", "space_group": "P-62m", "lattice_lengths_A": [6.668, 6.668, 3.485], "face": "(11-21)", "cells_in_the_ending": 1, "outer_planes_before_relaxing": "Pd₂Ge₂, Pd₃ at 0.7 Å, PdGe at 1.2 Å, Pd₂Ge₂ at 2.5 Å", "on_the_relaxed_bare_face": "each element's outermost atom lies at a depth of 0.0 Å for Ge and 0.1 Å for Pd", "bare_work_function_eV": 4.94}, "film": {"formula": "PdCoO2", "space_group": "R-3m", "lattice_lengths_A": [2.817, 2.817, 17.74], "face": "(0001)", "cells_in_the_ending": 1, "outer_planes_before_relaxing": "Pd, O at 2.0 Å, Co at 3.0 Å", "on_the_relaxed_bare_face": "each element's outermost atom lies at a depth of 0.0 Å for Pd, 2.0 Å for O and 3.0 Å for Co", "note": "The lattice lengths are the unstrained crystal's, and the bare levels the strained film's.", "bare_work_function_eV": 4.47}, "fit": "8 cells of PdCoO₂(0001) on 1 of Pd₂Ge(11-21), with [41-50] along [1-213], in 55.7 Å² and 109 atoms; the film is strained by +2.5% and −1.2% in the plane and +0.0% along its normal", "values": {"work_of_separation_J_per_m2": 4.03, "shortest_distance_across_A": 2.37, "contact_potential_eV": -0.47}, "standard_errors": {}, "definitions": {"work_of_separation_J_per_m2": "The energy to part the interface into two relaxed slabs, with the film still strained.", "shortest_distance_across_A": "The shortest distance between an atom of the substrate and one of the film.", "contact_potential_eV": "The film's work function less the substrate's, on the bare faces that join."}, "search": ["the learned potential PET-MAD, with D3's dispersion, relaxed 32 placings of 2 pairs of endings, and has a work of separation of 4.08 J/m² for this one", "Pd₂Ge ends, before relaxing and in one cell of its face, in Pd₂Ge₂, Pd₃ at 0.7 Å, PdGe at 1.2 Å, Pd₂Ge₂ at 2.5 Å", "PdCoO₂ ends, before relaxing and in one cell of its face, in Pd, O at 2.0 Å, Co at 3.0 Å"], "other_endings": [], "bonding": "shortest distance across 2.37 Å (Pd–Ge, the film's atom first); contacts within 1.17 times their covalent radii and 0.7 Å of both atoms' shortest: Pd–Ge 16.2 per nm² at 2.37–2.98 Å, Pd–Pd 28.7 per nm² at 2.66–3.08 Å", "structure": {"cell_A": [[7.524, 0.0, 0.0], [1.341, 7.403, 0.0], [0.0, 0.0, 35.84]], "symbols": "Ge Pd Pd Pd Pd Pd Pd Ge Ge Ge Pd Pd Pd Pd Pd Pd Ge Ge Ge Pd Pd Pd Pd Pd Pd Ge Ge Ge Pd Pd Pd Pd Pd Pd Ge Ge Ge Pd Pd Pd Pd Pd Pd Ge Ge O Co O Pd O Co O Pd O Co O Pd O Co O Pd O Co O Pd O Co O Pd O Co O Pd O Co O Pd O Co O Pd O Co O Pd O Co O Pd O Co O Pd O Co O Pd O Co O Pd O Co O Pd O Co O Pd", "substrate_atoms": 45, "positions_from_the_learned_potential_A": [[1.75, 6.91, 6.76], [3.29, 5.08, 6.97], [5.08, 2.94, 7.4], [7.86, 1.91, 7.34], [5.59, 0.02, 7.34], [8.15, 4.77, 7.86], [2.72, 0.24, 7.86], [5.58, 5.43, 7.77], [2.54, 2.88, 7.76], [6.2, 1.6, 9.14], [1.61, 7.09, 9.27], [3.4, 4.92, 9.72], [6.17, 4.05, 9.76], [3.79, 2.05, 9.76], [6.34, 6.85, 10.09], [1.0, 2.39, 10.1], [2.42, 0.1, 10.39], [8.34, 5.05, 10.39], [4.57, 3.54, 11.58], [6.17, 1.62, 11.63], [1.79, 6.86, 12.09], [4.55, 5.97, 12.13], [2.18, 3.99, 12.13], [3.41, 1.39, 12.52], [6.89, 4.3, 12.52], [0.82, 2.01, 12.76], [6.74, 6.95, 12.74], [2.91, 5.53, 13.98], [4.51, 3.61, 14.05], [6.34, 1.42, 14.45], [1.49, 0.52, 14.6], [8.08, 6.02, 14.56], [1.78, 3.36, 14.91], [5.26, 6.28, 14.87], [6.76, 3.85, 15.06], [3.88, 1.44, 15.05], [1.52, 7.24, 17.32], [2.98, 5.52, 16.46], [4.8, 3.23, 16.87], [7.53, 2.25, 16.91], [5.33, 0.37, 16.9], [7.6, 5.03, 17.05], [2.6, 0.98, 17.07], [5.21, 5.81, 17.42], [2.2, 3.43, 17.47], [1.81, 2.29, 29.08], [0.77, 3.54, 28.22], [7.25, 4.78, 27.24], [7.25, 4.78, 25.28], [7.26, 4.78, 23.28], [1.79, 2.33, 22.34], [0.75, 3.57, 21.4], [0.7, 3.56, 19.33], [6.68, 3.22, 29.08], [5.64, 4.46, 28.22], [4.6, 5.71, 27.24], [4.6, 5.7, 25.28], [4.6, 5.7, 23.28], [6.65, 3.25, 22.33], [5.62, 4.49, 21.39], [5.63, 4.42, 19.29], [3.59, 6.92, 29.08], [1.21, 0.76, 28.22], [7.69, 2.01, 27.24], [7.69, 2.0, 25.28], [7.7, 2.01, 23.28], [3.56, 6.95, 22.33], [1.18, 0.8, 21.41], [1.17, 0.81, 19.33], [7.12, 0.44, 29.08], [6.08, 1.69, 28.22], [5.04, 2.93, 27.24], [5.04, 2.93, 25.28], [5.04, 2.93, 23.28], [7.09, 0.48, 22.33], [6.05, 1.72, 21.38], [6.07, 1.71, 19.27], [4.46, 1.37, 29.08], [3.42, 2.61, 28.22], [2.38, 3.86, 27.24], [2.38, 3.85, 25.28], [2.39, 3.86, 23.28], [4.44, 1.4, 22.33], [3.4, 2.65, 21.39], [3.46, 2.59, 19.3], [1.37, 5.07, 29.08], [7.86, 6.31, 28.22], [5.47, 0.16, 27.24], [5.48, 0.15, 25.28], [5.48, 0.15, 23.28], [1.35, 5.1, 22.33], [7.83, 6.36, 21.4], [7.82, 6.38, 19.32], [6.24, 6.0, 29.08], [5.2, 7.24, 28.22], [2.82, 1.08, 27.24], [2.82, 1.08, 25.28], [2.83, 1.07, 23.28], [6.22, 6.02, 22.34], [5.17, 7.26, 21.4], [5.19, 7.3, 19.31], [4.02, 4.15, 29.08], [2.99, 5.39, 28.22], [1.94, 6.64, 27.24], [1.95, 6.63, 25.28], [1.95, 6.63, 23.28], [4.0, 4.18, 22.32], [2.96, 5.42, 21.36], [2.96, 5.41, 19.21]], "relaxed_positions_A": [[1.75, 6.91, 6.76], [3.29, 5.08, 6.97], [5.08, 2.94, 7.4], [7.86, 1.91, 7.34], [5.59, 0.02, 7.34], [8.15, 4.77, 7.86], [2.72, 0.24, 7.86], [5.58, 5.43, 7.77], [2.54, 2.88, 7.76], [6.2, 1.6, 9.14], [1.61, 7.09, 9.27], [3.4, 4.92, 9.72], [6.17, 4.05, 9.76], [3.79, 2.05, 9.76], [6.34, 6.85, 10.09], [1.0, 2.39, 10.1], [2.42, 0.1, 10.39], [8.34, 5.05, 10.39], [4.57, 3.54, 11.58], [6.17, 1.62, 11.63], [1.79, 6.86, 12.09], [4.55, 5.97, 12.13], [2.18, 3.99, 12.13], [3.41, 1.39, 12.52], [6.89, 4.3, 12.52], [0.82, 2.02, 12.76], [6.74, 6.96, 12.75], [2.9, 5.54, 13.96], [4.5, 3.62, 14.04], [6.34, 1.42, 14.48], [1.49, 0.53, 14.59], [8.07, 6.03, 14.57], [1.75, 3.36, 14.9], [5.26, 6.29, 14.88], [6.74, 3.87, 15.09], [3.86, 1.47, 15.08], [1.51, 7.22, 17.33], [2.96, 5.51, 16.43], [4.81, 3.23, 16.88], [7.56, 2.23, 16.93], [5.34, 0.35, 16.92], [7.61, 5.01, 17.09], [2.6, 0.88, 17.1], [5.18, 5.8, 17.41], [2.23, 3.39, 17.44], [1.82, 2.3, 29.11], [0.78, 3.54, 28.25], [7.26, 4.79, 27.27], [7.26, 4.78, 25.31], [7.27, 4.78, 23.32], [1.8, 2.33, 22.37], [0.76, 3.57, 21.43], [0.74, 3.56, 19.35], [6.69, 3.22, 29.11], [5.65, 4.47, 28.25], [4.61, 5.71, 27.27], [4.61, 5.71, 25.31], [4.61, 5.7, 23.32], [6.66, 3.25, 22.36], [5.63, 4.49, 21.41], [5.65, 4.45, 19.3], [3.6, 6.93, 29.11], [1.22, 0.76, 28.25], [7.7, 2.01, 27.27], [7.7, 2.01, 25.31], [7.7, 2.0, 23.32], [3.57, 6.94, 22.36], [1.19, 0.79, 21.43], [1.15, 0.81, 19.35], [7.13, 0.45, 29.11], [6.09, 1.69, 28.25], [5.05, 2.94, 27.27], [5.05, 2.93, 25.31], [5.05, 2.93, 23.32], [7.1, 0.47, 22.37], [6.06, 1.72, 21.39], [6.06, 1.73, 19.27], [4.47, 1.37, 29.11], [3.43, 2.62, 28.25], [2.39, 3.86, 27.27], [2.39, 3.86, 25.31], [2.4, 3.86, 23.32], [4.45, 1.4, 22.36], [3.41, 2.64, 21.41], [3.45, 2.6, 19.32], [1.38, 5.08, 29.11], [7.87, 6.32, 28.25], [5.48, 0.16, 27.27], [5.49, 0.16, 25.31], [5.49, 0.15, 23.32], [1.36, 5.1, 22.36], [7.84, 6.35, 21.43], [7.83, 6.39, 19.35], [6.25, 6.0, 29.11], [5.21, 7.24, 28.25], [2.83, 1.09, 27.27], [2.83, 1.08, 25.31], [2.84, 1.07, 23.32], [6.22, 6.02, 22.37], [5.19, 7.27, 21.42], [5.19, 7.28, 19.34], [4.04, 4.15, 29.11], [3.0, 5.39, 28.25], [1.95, 6.64, 27.27], [1.96, 6.63, 25.31], [1.96, 6.63, 23.32], [4.01, 4.18, 22.35], [2.97, 5.42, 21.38], [2.97, 5.41, 19.2]], "largest_force_eV_per_A": 0.053}, "run_times": ["structure search with the learned potential PET-MAD and D3 (109 atoms): 261 s on 16 vCPUs (AMD EPYC).", "r²SCAN+rVV10 relaxation of a slab in our DFT code, 3 runs (45 to 109 atoms): 30 to 246 s each on 16 vCPUs (AMD EPYC).", "r²SCAN+rVV10 single point of a slab in our DFT code, 3 runs (45 to 109 atoms): 49 to 236 s each on 16 vCPUs (AMD EPYC, Intel Xeon)."]}